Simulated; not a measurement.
{"material": "amorphous Al₄₇B₂₉Ti₂₄ oxide", "family": "silicate glasses and oxynitrides", "design": {"base": "Al", "second": "Ti", "second_percent": 24, "third": "B", "third_percent": 29, "fourth": null, "fourth_percent": 0, "nitrogen": 0}, "nominal_atomic_percent": {"Al": 17.94, "B": 11.07, "O": 61.83, "Ti": 9.16}, "method": "One cell of this glass, which learned potentials quenched from the melt and DFT then relaxed. One cell's values scatter about the glass's. Springs kept the hot anions from pairing. So fast a quench leaves more disorder than a real glass has, and the composition may really crystallise or unmix. VASP then calculated the cells in r²SCAN+rVV10 at one k-point, without spin. A cell counts as relaxed if no force is over 0.15 eV/Å. A learned potential proposes how the ions follow a strain or a field, and directions in which it slides are pinned. That can leave one cell's modulus a fifth too high. The moduli are Voigt's averages, an upper bound. Neighbours are counted within 1.32 times the cation's usual distance to its three nearest anions, and their means are over the cations. The mean bond length averages each kind of bond's median. The formation energy is from the elements' crystals and molecules, whose runs had their own cutoff and k-meshes, with no correction. The electrons' responses are plain r²SCAN's. The spectrum is of independent electrons on a finer mesh, with the empty bands raised by HSE06's shift. Tauc's line is fitted where α is 30,000 to 200,000 per cm, and no gap is given where it ends well below the cells' lowest transitions. The index is at 633 nm, from ε∞ in a finite field, with that spectrum's dispersion.", "check_against_measurements": {"summary": "Against measurements on dense films and bulk glasses of oxides and oxynitrides, this method's mean error, and its root-mean-square error in a change, were: density 1% low and 5% (45 cases); Young's modulus 18% low and 21% (29 cases); index 1% high and 3% (34 cases); dielectric constant κ 3% low and 37% (76 cases); Tauc gap 13% low and 23% (31 cases, and 1 with no value). Over amorphous materials of all sorts, they were 1% high and 2% for 50 bond lengths, and 1% high and 13% for 53 coordination numbers. No formation energy or thermal conductivity was compared.", "properties": {"density": {"bar": "met", "least_change_taken_as_resolved": "12%"}, "Young's modulus": {"bar": "missed, with an error in a change of 21% (23% among films), against a bar of 11% and 64% for predicting no change", "least_change_taken_as_resolved": "26%"}, "refractive index": {"bar": "missed, with an error in a change of 4.1% among films, against a bar of 3.5% and 19% for predicting no change", "least_change_taken_as_resolved": "7%"}, "dielectric constant κ": {"bar": "missed, with an error in a change of 37% (45% among films), against a bar of 15% and 90% for predicting no change", "least_change_taken_as_resolved": "57%"}, "Tauc gap": {"bar": "missed, with an error in a change of 23%, against a bar of 9% and 39% for predicting no change", "least_change_taken_as_resolved": "26%"}, "mean bond length": {"bar": "missed, with an error in a change of 2.7% among films, against a bar of 2% and 22% for predicting no change", "least_change_taken_as_resolved": "4%"}, "mean coordination number": {"bar": "missed, with an error in a change of 13% (15% among films), against a bar of 10% and 69% for predicting no change", "least_change_taken_as_resolved": "17%"}}}, "atoms_in_the_cell": {"Al": 19, "B": 11, "O": 63, "Ti": 9}, "density_g_per_cm3": 2.973, "mean_coordination": 4.385, "mean_bond_length_angstrom": 1.756, "formation_energy_ev_per_atom": -3.014, "failures": ["It gave no elastic constants. They came out unstable, which this method's noise can cause."], "structure_from_the_learned_potential": {"cubic_cell_side_angstrom": 10.487, "positions_angstrom": {"Al": [[4.526, 2.573, 3.809], [5.455, 3.606, 8.274], [10.004, 9.641, 1.089], [7.53, 7.192, 8.373], [8.657, 6.35, 5.18], [3.96, 5.72, 6.103], [8.857, 4.101, 2.618], [1.062, 8.704, 3.662], [5.099, 9.082, 7.961], [8.629, 2.615, 8.094], [9.73, 6.719, 2.195], [4.903, 1.121, 6.029], [8.659, 10.323, 8.876], [7.111, 9.2, 6.118], [1.425, 6.412, 5.632], [7.496, 2.873, 5.137], [4.88, 5.464, 2.962], [9.98, 1.629, 3.351], [2.157, 5.528, 0.584]], "B": [[9.584, 4.636, 8.784], [6.156, 0.989, 8.585], [2.444, 9.832, 1.547], [2.445, 1.153, 7.567], [4.009, 0.519, 2.952], [0.669, 3.018, 1.054], [2.16, 3.623, 5.266], [8.694, 0.616, 5.942], [7.367, 10.361, 1.149], [7.549, 4.855, 6.793], [2.031, 6.291, 2.845]], "O": [[7.196, 9.383, 2.149], [3.95, 7.821, 0.908], [1.898, 7.098, 3.945], [9.809, 1.327, 8.724], [1.724, 7.089, 10.117], [9.433, 0.129, 2.55], [3.368, 9.889, 2.556], [1.321, 0.316, 7.363], [6.806, 6.189, 9.629], [1.601, 9.463, 5.133], [10.329, 3.124, 2.183], [0.965, 6.165, 2.008], [5.766, 10.287, 9.054], [5.789, 3.469, 10.087], [6.468, 8.105, 7.371], [2.506, 1.747, 8.761], [9.727, 7.88, 0.828], [3.753, 5.324, 10.317], [3.166, 1.286, 6.417], [9.92, 0.704, 5.175], [7.683, 0.066, 4.868], [5.497, 10.005, 6.373], [4.837, 5.899, 4.623], [8.295, 1.929, 6.389], [0.764, 1.724, 0.579], [8.395, 10.204, 0.251], [1.145, 2.839, 5.684], [1.301, 4.023, 0.448], [1.216, 9.354, 1.983], [4.286, 0.751, 4.259], [9.864, 8.189, 3.355], [2.671, 10.091, 0.238], [8.924, 5.419, 1.203], [2.835, 7.208, 6.43], [1.24, 1.22, 3.551], [9.001, 5.665, 3.523], [8.497, 10.101, 6.988], [5.262, 3.746, 2.74], [7.985, 6.106, 7.063], [4.29, 1.622, 2.162], [3.131, 5.662, 2.373], [4.652, 7.704, 9.086], [0.23, 9.713, 9.903], [6.583, 0.973, 1.144], [5.785, 2.453, 5.138], [9.835, 3.944, 7.68], [2.295, 4.918, 5.765], [10.269, 6.604, 5.729], [7.133, 3.872, 7.645], [8.696, 3.9, 9.633], [8.682, 8.408, 8.879], [7.777, 7.987, 4.906], [9.896, 5.931, 9.11], [5.961, 5.928, 1.585], [7.677, 4.621, 5.452], [7.455, 1.346, 8.803], [7.453, 3.471, 1.598], [5.345, 1.851, 7.809], [3.086, 3.264, 4.377], [8.599, 2.73, 3.792], [0.746, 8.166, 7.867], [4.613, 4.795, 7.394], [3.309, 9.38, 8.121]], "Ti": [[7.517, 4.842, 0.293], [2.005, 8.896, 6.937], [8.312, 9.352, 3.575], [5.822, 2.611, 1.238], [5.016, 6.517, 0.069], [0.946, 0.912, 9.461], [1.306, 1.021, 5.283], [3.084, 8.39, 9.936], [10.357, 7.654, 9.469]]}}, "structure_relaxed_by_dft": {"cubic_cell_side_angstrom": 10.496, "positions_angstrom": {"Al": [[4.542, 2.577, 3.811], [5.468, 3.615, 8.281], [10.019, 9.645, 1.093], [7.543, 7.197, 8.383], [8.67, 6.357, 5.184], [3.966, 5.732, 6.11], [8.857, 4.109, 2.619], [1.055, 8.713, 3.665], [5.103, 9.09, 7.968], [8.636, 2.609, 8.11], [9.736, 6.72, 2.19], [4.908, 1.126, 6.037], [8.667, 10.328, 8.884], [7.114, 9.208, 6.125], [1.426, 6.416, 5.631], [7.501, 2.879, 5.145], [4.878, 5.48, 2.966], [9.976, 1.629, 3.349], [2.147, 5.534, 0.584]], "B": [[9.608, 4.63, 8.805], [6.158, 0.99, 8.599], [2.453, 9.84, 1.55], [2.449, 1.151, 7.578], [4.033, 0.512, 2.958], [0.663, 3.017, 1.049], [2.164, 3.618, 5.271], [8.702, 0.616, 5.947], [7.381, 10.383, 1.145], [7.563, 4.863, 6.804], [2.03, 6.296, 2.848]], "O": [[7.204, 9.403, 2.148], [3.927, 7.827, 0.904], [1.887, 7.11, 3.949], [9.82, 1.32, 8.737], [1.723, 7.089, 10.124], [9.436, 0.124, 2.553], [3.377, 9.899, 2.56], [1.319, 0.318, 7.37], [6.817, 6.201, 9.646], [1.6, 9.476, 5.131], [10.32, 3.114, 2.177], [0.963, 6.175, 2.005], [5.76, 10.294, 9.067], [5.801, 3.487, 10.092], [6.479, 8.116, 7.39], [2.505, 1.744, 8.777], [9.74, 7.886, 0.827], [3.755, 5.329, 10.339], [3.169, 1.277, 6.425], [9.932, 0.71, 5.172], [7.695, 0.063, 4.866], [5.511, 10.025, 6.394], [4.832, 5.917, 4.626], [8.306, 1.933, 6.395], [0.775, 1.717, 0.578], [8.414, 10.214, 0.249], [1.138, 2.843, 5.695], [1.284, 4.033, 0.446], [1.217, 9.367, 1.988], [4.32, 0.745, 4.266], [9.868, 8.201, 3.349], [2.686, 10.092, 0.236], [8.928, 5.421, 1.201], [2.836, 7.217, 6.436], [1.23, 1.226, 3.549], [9.012, 5.675, 3.527], [8.506, 10.107, 6.994], [5.262, 3.762, 2.744], [8.004, 6.115, 7.076], [4.307, 1.625, 2.168], [3.131, 5.659, 2.382], [4.646, 7.712, 9.094], [0.243, 9.708, 9.917], [6.606, 0.998, 1.131], [5.793, 2.461, 5.148], [9.848, 3.938, 7.696], [2.304, 4.924, 5.753], [10.281, 6.631, 5.734], [7.147, 3.876, 7.659], [8.718, 3.884, 9.652], [8.696, 8.416, 8.89], [7.786, 7.993, 4.918], [9.899, 5.934, 9.132], [5.95, 5.969, 1.6], [7.69, 4.627, 5.458], [7.463, 1.341, 8.814], [7.446, 3.498, 1.604], [5.351, 1.859, 7.818], [3.09, 3.233, 4.391], [8.597, 2.731, 3.793], [0.752, 8.178, 7.882], [4.625, 4.81, 7.401], [3.311, 9.391, 8.114]], "Ti": [[7.532, 4.841, 0.271], [2.002, 8.906, 6.933], [8.313, 9.348, 3.579], [5.825, 2.624, 1.237], [5.012, 6.527, 0.073], [0.946, 0.9, 9.469], [1.306, 1.027, 5.283], [3.077, 8.397, 9.932], [10.372, 7.654, 9.483]]}}, "run_times": ["melt and quench on the learned potential PET-MAD-S 1.6 (with VASP's single points, to correct its pressure), 6 runs (97 to 102 atoms): 7,481 to 9,728 s each on 4 vCPUs (AMD EPYC).", "r²SCAN+rVV10 relaxation in VASP, 6 runs (97 to 102 atoms): 262 to 1,343 s each on 16 vCPUs (AMD EPYC).", "r²SCAN response to a field in VASP, 4 runs (97 to 102 atoms): 789 to 1,622 s each on 16 vCPUs (AMD EPYC, Intel Xeon).", "r²SCAN response to a field in VASP (again, by damped steps, as the Born charges had missed their sum rule) (97 atoms): 1,336 s on 16 vCPUs (AMD EPYC).", "r²SCAN+rVV10 force constants in VASP, 4 runs (97 to 102 atoms): 421 to 780 s each on 16 vCPUs (AMD EPYC).", "r²SCAN+rVV10 elastic constants in VASP, 5 runs (97 to 102 atoms): 636 to 1,580 s each on 16 vCPUs (AMD EPYC, Intel Xeon).", "HSE06 levels in VASP, 4 runs (97 to 102 atoms): 123 to 207 s each on 16 vCPUs (AMD EPYC).", "r²SCAN optical spectrum in VASP, 4 runs (97 to 102 atoms): 480 to 711 s each on 16 vCPUs (AMD EPYC).", "r²SCAN+rVV10 elastic constants in VASP, with no result: 1,487 s on 16 vCPUs (AMD EPYC)."]}